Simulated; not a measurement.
{"formula": "Te3Se", "space_group": "C2/m", "property": "electric field gradients and quadrupole couplings", "method": {"name": "r²SCAN+rVV10", "program": "dft", "known_error": "In our tests on 74 crystals, 83 quadrupole couplings of various elements lay typically 10% from the measured ones, and within 25% four times in five, though small ones can be far off."}, "notes": ["The gradients are for atoms at rest. Vzz is the tensor's principal value of largest size. A site's number counts its element's sites in the structure's order.", "Spin–orbit coupling is left out, which can move the gradients at and beside Te. In our tests it moved some heavy elements' by next to nothing, and Bi's in Bi₂Se₃ by over half."], "caution": "Some of these results are doubtful; see the notes after them.", "values": {"sites": {"Te1": {"Vzz_1e21_V_per_m2": 21.8, "asymmetry": 0.48}, "Te2": {"Vzz_1e21_V_per_m2": -16.1, "asymmetry": 0.0}, "Se": {"Vzz_1e21_V_per_m2": -29.1, "asymmetry": 0.23, "Vzz_axis": "at 89° to its shortest bond (to Te)"}}}, "structure": {"cell": {"a": 7.607, "b": 4.292, "c": 7.832, "beta": 112.33}, "sites": [["Te", "2a", 0, 0, 0], ["Te", "4i", 0.2193, 0, 0.7406], ["Se", "2d", 0, 0.5, 0.5]], "relaxed_in": "r²SCAN+rVV10", "starting_structure": "a calculated one from the Alexandria database"}, "ground_state": {"method": "r²SCAN+rVV10", "program": "dft", "energy_above_hull_meV_per_atom": 98, "magnetic_order": "none"}, "notes_on_the_results": {"notes": ["By Löwdin's projections, Se's p orbital along the axis of Vzz holds 1.65 electrons, and the two across it 1.31 each on average. These counts move charge from anions to cations, so they compare only between sites with like neighbours, and to about 0.03 electron. In our tests such counts followed large changes of a gradient, but not always those of about 10%.", "At Te1 and Te2, a coarser mesh of k-points may change the gradient by up to a quarter, or by 0.04 × 10²¹ V/m² where it is small."]}, "run_times": {"this_property": ["r²SCAN+rVV10 single point with electric field gradients, 2 runs (4 atoms): 22 s (3,249 k-points) and 45 s (8,788 k-points) on 16 vCPUs (AMD EPYC).", "r²SCAN+rVV10 single point (4 atoms, 1,944 k-points): 17 s on 16 vCPUs (AMD EPYC).", "Together these used 22 vCPU-minutes."]}}